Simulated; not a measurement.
{"formula": "Fe3Pt", "space_group": "Pmmm", "property": "plasma frequency and Fermi velocity", "method": {"name": "r²SCAN", "program": "The DFT code and BoltzTraP2 26.3.1", "known_error": "In our tests on 28 metals, its plasma frequencies missed the measured ones by 13% in the median and were mostly too high, most of all in the magnets Fe and FeSn, at 1.7 and 2.6 times the measured."}, "notes": ["BoltzTraP2 interpolated the bands from 612 irreducible k-points. The sums over the Fermi surface are at 300 K, without spin–orbit coupling. The plasma frequency is Drude's, unscreened. All electrons are taken to have one mean free path λ, which isn't calculated. Correlations that make electrons heavier are left out.", "These are the figures of the magnetic order that is given, and can change much with that order.", "The remaining notes are on the crystal's structure and ground state.", "r²SCAN puts the magnetic metals Cr, Fe and Co too low in energy beside many of their compounds, so one that has been made can seem unstable, most of all where that element is among its competing phases.", "r²SCAN can give a metal moments that are too large, or that the real one lacks, and can choose the wrong order."], "caution": "The crystal's structure or ground state is in some doubt; see the notes after the results.", "values": {"plasma_frequency_eV": 6.1, "rms_fermi_velocity_1e5_m_per_s": 5.81, "resistivity_times_mean_free_path_1e-16_ohm_m2": 10.0, "lowest_plasma_frequency_eV": 5.58, "highest_plasma_frequency_eV": 6.51, "resistivity_times_mean_free_path_along_best_axis_1e-16_ohm_m2": 8.77, "resistivity_times_mean_free_path_along_worst_axis_1e-16_ohm_m2": 11.4, "spin_polarisation_of_current_percent": 64}, "structure": {"cell": {"a": 2.804, "b": 3.16, "c": 5.853}, "sites": [["Fe", "1a", 0, 0, 0], ["Fe", "2t", 0.5, 0.5, 0.2338], ["Pt", "1c", 0, 0, 0.5]], "relaxed_in": "r²SCAN", "starting_structure": "a calculated one from the Alexandria database"}, "ground_state": {"method": "r²SCAN", "program": "dft", "energy_above_hull_meV_per_atom": 31, "magnetic_order": "ferromagnetic"}, "notes_on_the_results": {"notes": ["The plasma frequency is 6.51 eV along b, 6.16 along c and 5.58 along a, with a root mean square of 6.10.", "The resistivity times λ is 8.77 × 10⁻¹⁶ Ω m² along b, 10.1 along c and 11.4 along a, with a harmonic mean of 10.0.", "The mean plasma frequency is 5.52 eV for the majority spin and 2.60 eV for the minority spin, which add in squares. In these sums the two spins have 0.12 and 0.43 states per eV and atom, with root-mean-square velocities of 11.2 and 2.80 × 10⁵ m/s. With one relaxation time, the current's spin polarisation is 64%, in favour of the majority spin.", "The remaining notes are on the crystal's structure and ground state.", "The crystal's relaxation moved far from the starting structure.", "The crystal's relaxation began in space group P2/m with 4 atoms in the primitive cell, and ended within 0.03 Å of the higher symmetry of space group Pmmm.", "The crystal lies 31 meV per atom above another structure of this formula, one from Alexandria in space group Pm-3n."]}, "run_times": {"this_property": ["r²SCAN single point with band energies, 3 runs (4 atoms, 3,840 k-points, spin-polarised): from 16 s (bands at 245 k-points) to 44 s (bands at 320 k-points) on 16 vCPUs (Intel Xeon), summing to 82 s.", "BoltzTraP2, band interpolation and Boltzmann transport, 2 runs (4 atoms, 11 bands): 21 s (612 irreducible k-points) and 23 s (245 irreducible k-points) on 4 vCPUs (AMD EPYC).", "Together these used 25 vCPU-minutes."]}}